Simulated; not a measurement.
{"formula": "Na5AgCl6", "space_group": "C2/m", "property": "orbital make-up of the electronic states", "method": {"name": "r²SCAN, with Löwdin's projections of the states", "program": "our DFT code", "known_error": "In our tests on 61 crystals, our DFT code and VASP agreed within 0.05 eV on a centre and 1 point on a share nine times in ten, but another choice of orbitals often changes a share by 10 to 60% of itself, and typically moves a centre by 0.1 eV, or by 0.3 for an early metal's d and 0.7 for a metal's p."}, "notes": ["Our DFT code projects the states on free atoms' orbitals, made orthogonal by Löwdin's method, and our own script averages over energy, so counts and shares are approximate.", "A shell's centre is the mean energy of the middle 80% of its filled states, over all its element's atoms, and its marks are the means around their 10% and 90% points. Its count includes its share of the bonds, so a formally empty shell has one too.", "Energies are from the valence-band top, and states are counted down to −12 eV, or −17 for Cl 3p. A shell may have gaps between its marks, so its centre is a mean and needn't be a level. Weight in a distant band can pull a mark far out, and the centre too.", "The shares of the highest filled and the lowest empty state are means over any states that are degenerate with them. Those within 0.3 eV can differ, since a flatter band nearby can outweigh that state.", "The remaining notes are on the crystal's structure and ground state.", "r²SCAN puts Cu's and Ag's filled d levels too high, so such a compound's gap is typically 1 to 2 eV too narrow, and can close."], "caution": "Some of these results are doubtful; see the notes after them.", "structure": {"cell": {"a": 6.855, "b": 11.873, "c": 6.853, "beta": 109.46}, "sites": [["Na", "2a", 0, 0, 0], ["Na", "4g", 0, 0.3348, 0], ["Na", "4h", 0, 0.167, 0.5], ["Ag", "2d", 0, 0.5, 0.5], ["Cl", "4i", 0.25, 0, 0.749], ["Cl", "8j", 0.25, 0.3335, 0.7502]], "relaxed_in": "r²SCAN", "starting_structure": "a calculated one from the Alexandria database"}, "values": {"filled_shells": {"Ag 4d": {"electrons_per_atom": 9.9, "centre_eV": -1.37, "lower_mark_eV": -2.9, "upper_mark_eV": -0.1}, "Cl 3p": {"electrons_per_atom": 5.7, "centre_eV": -2.21, "lower_mark_eV": -3.1, "upper_mark_eV": -1.2}}, "shares_within_0.3_eV_of_the_valence_band_top_percent": {"Ag 4d": 55, "Cl 3p": 43, "the rest": 2}, "shares_within_0.3_eV_of_the_conduction_band_bottom_percent": {"Cl 3p": 6, "the rest": 94}, "shares_of_the_highest_filled_state_percent": {"Ag 4d": 51, "Cl 3p": 48, "the rest": 1}, "shares_of_the_lowest_empty_state_percent": {"Cl 3p": 3, "the rest": 97}}, "ground_state": {"method": "r²SCAN", "program": "our DFT code", "energy_above_hull_meV_per_atom": 3, "magnetic_order": "none"}, "notes_on_the_results": {"notes": ["The rest of the states lies in shells that aren't named, such as most elements' outer s, or in no orbital, as between the atoms. At the conduction-band bottom it is so large that the named shells are a poor description. Most metals' empty p shells aren't projected on, so their neighbours' counts and shares take in part of that weight."]}, "run_times": {"this_property": ["Our DFT code, r²SCAN single point with density of states (12 atoms, 100 k-points, 900-point k-mesh for the density of states): 53 s on 16 vCPUs (Intel Xeon)."]}}